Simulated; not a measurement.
{"film": "amorphous HfSiO₄", "guest": "Ta", "charge": "+3", "method": "Plane-wave PAW DFT in our DFT code, at Γ, in fixed periodic cells with one added atom of the guest. Many starts were proposed by a learned potential, and r²SCAN found every structure here, with a cutoff of 330 eV, coarse grids and a held total spin. Energies are single points at those structures, with a free spin and the program's search for lower electronic states, in r²SCAN, r²SCAN+rVV10 and PBEsol at 570 eV, and in HSE06 and DD-PBE0 at 510 eV. (The cutoffs are smooth, and the program's warnings quote their upper ends, 10% higher.) Another method may prefer another site, spin or path than r²SCAN's. DD-PBE0 is PBE0 with 1/ε∞ of exact exchange, here 0.33. A full shell with a wide gap was tested for a magnetic state only in r²SCAN. There is no spin–orbit coupling, and no thermal or zero-point term. A cell's highest filled and lowest empty Kohn–Sham levels are given where they lie at the guest, shifted for its images, which can put them outside the gap.", "cells": "The film is modelled by 6 periodic cells, with no surface, which were chosen from 8 for a low energy, a wide gap and few dangling bonds. First the learned potential PET-MAD-S 1.6 quenched them from the melt at a median rate of about 70 K/ps, with springs to keep hot anions from pairing. r²SCAN, in an earlier build of our DFT code, then aged each by keeping whichever of over 100 local disturbances lowered it, and r²SCAN+rVV10 relaxed it to zero stress. This record uses 3 of them.", "check_against_measurements": "This film and charge haven't been checked. In the method's main check, which it missed, singly charged ions' barriers in SiO₂ and As₂Se₃ were about a quarter too low. Six looser comparisons were from 56% too low to 31% too high, and four disputed or doubtful measurements were missed by factors of 2 to 9.", "known_errors": "Cells' barriers scatter by a median 21% of their mean. A missed chain leaves a barrier too high, and a missed site too low. Searched twice as hard from another seed, 11 barriers under 2.8 eV moved by a mean of 7% (37% at worst). Higher ones are usually too high: 11 moved by a mean of 12% (39% at worst), mostly downwards. The RPA, at r²SCAN's structures, differed from 113 full shells' barriers by a mean of 4%, and VASP's r²SCAN from 14 barriers by 1%. In cells four times as large, 9 barriers at charge +1 moved by a mean of 1.4%, and 3 other saddles weren't found again. Real films have rarer and deeper traps, and other defects, than a few small cells do.", "film_alone": {"atoms_in_a_cell": {"Hf": 18, "O": 72, "Si": 18}, "density_g_per_cm3": 5.52, "r²SCAN_permittivity_at_Γ_as_a_median_of_three_cells": {"static": 8.7, "optical": 3.03}, "gap_at_Γ_eV": {"r²SCAN": 4.81, "r²SCAN+rVV10": 4.77, "PBEsol": 4.25, "HSE06": 5.96, "DD-PBE0": 7.52}}, "definitions": "A cell's barrier is the highest top on the lowest chain of hops found that takes the guest from its lowest site to a site at least 10 Å away, and counts from the lowest site. The search, in r²SCAN, pulled the guest from the low sites in many directions, ran elastic bands between some of them, converged the saddles that mattered, and relaxed to both sides of each. The other methods were run only at the first site and r²SCAN's one or two highest tops, so they can miss their own highest. It's that atom's own barrier, with no field and no other defect. The charge is the whole cell's, and the barrier has no correction for its images. The film's strain energy is that of its atoms as they stand, with the guest taken away, over the untouched film. Its lasting change compares the last site with the first, each emptied and relaxed. Two of the film's atoms count as bonded up to 0.33 Å over their covalent radii's sum, unless both are Si, Ge, B or P and they share two or more N, O or C neighbours. A bond is listed as broken or made only if their distance also changes by over 0.5 Å, and a metal's contacts with metals, Si or Ge aren't listed.", "this_charge's_mean_energy_over_the_stablest_at_mid-gap_eV": {"r²SCAN": 0.0, "HSE06": 0.02}, "mean_barrier_eV": {"r²SCAN": 3.31, "r²SCAN+rVV10": 3.33, "PBEsol": 3.23, "HSE06": 3.29, "DD-PBE0": 3.3}, "methods_spread_percent_of_r²SCAN's": 3, "methods_agree_on_the_cells'_order": true, "rates": {"about": "log₁₀ of the rate a second of such a move, from each method's mean barrier, with an assumed prefactor of 10¹³ a second, no field, and the film and the charge unchanged. An error of 0.2 eV is 1.5 powers of ten at 400 °C.", "100 °C": {"r²SCAN": -31.7, "r²SCAN+rVV10": -32.0, "PBEsol": -30.6, "HSE06": -31.4, "DD-PBE0": -31.6, "r²SCAN's_slowest_and_fastest_cells": [-39.8, -27.7]}, "400 °C": {"r²SCAN": -11.8, "r²SCAN+rVV10": -11.9, "PBEsol": -11.2, "HSE06": -11.6, "DD-PBE0": -11.7, "r²SCAN's_slowest_and_fastest_cells": [-16.3, -9.6]}}, "by_cell": {"cell 1": {"search": "7 paths that a learned potential proposed, 447 pulls (54 of them drawing together atoms of the film that had lost a bond) and 14 bands met 245 sites and 54 converged saddles, in 20,852 force calls, of which the last 7,691 gained little or nothing.", "barrier_eV": {"r²SCAN": 3.91, "r²SCAN+rVV10": 3.88, "PBEsol": 3.65, "HSE06": 3.88, "DD-PBE0": 3.87}, "r²SCAN": {"lowest_site": {"film's_bonds_changed": {"broken": {"Hf–O": 5, "Si–O": 2}, "made": {"Hf–O": 4}}, "neighbours_Å": "O 1.89, O 1.90, O 2.06, O 2.10, Si 2.60", "guest's_Bader_charge_e": 2.46, "cell's_moment_μB": 0, "highest_filled_level": {"over_the_film's_valence_edge_eV": -0.77, "share_on_the_guest": 0.33}, "lowest_empty_level": {"over_the_film's_valence_edge_eV": 2.62, "share_on_the_guest": 0.62}, "film's_strain_energy_eV": 10.43, "atoms_within_3.6_Å_of_the_guest_xyz": "O -1.12 0.81 1.29; O 0.33 1.70 -0.77; O 0.02 -1.99 0.56; O 1.59 -0.90 -1.04; Si 1.64 0.07 2.01; O -2.71 -1.04 -0.62; O -0.24 -0.50 -3.23; O 2.68 -1.16 1.54; Si -1.41 2.32 1.93; Si 0.05 3.34 -0.51; Si 2.83 -0.26 -1.97; O 0.84 -0.31 3.36; Hf 2.27 -2.65 0.05; Si -1.01 -3.10 1.28; O -0.71 3.36 0.91"}, "highest_top": {"distance_from_the_lowest_site_Å": 9.2, "film's_bonds_changed_since_then": {"broken": {"Hf–O": 6}, "made": {"Hf–O": 6, "Si–O": 2}}, "neighbours_Å": "O 1.92, O 1.98, O 2.08, O 2.17, O 2.22, O 2.89", "guest's_Bader_charge_e": 2.2, "cell's_moment_μB": 0, "highest_filled_level": {"over_the_film's_valence_edge_eV": 1.76, "share_on_the_guest": 0.52}, "lowest_empty_level": {"over_the_film's_valence_edge_eV": 3.06, "share_on_the_guest": 0.61}, "film's_strain_energy_eV": 8.41, "atoms_within_3.6_Å_of_the_guest_xyz": "O -1.80 -0.34 -0.58; O 1.41 -0.92 1.05; O -0.25 0.81 1.90; O 0.05 -0.32 -2.15; O -0.61 2.13 -0.09; Si -1.58 -0.58 -2.18; Si -1.24 2.04 1.47; O 1.27 -2.21 -1.37; Hf -0.34 -1.24 2.62; Si 1.27 -1.28 -2.90; O -2.74 1.52 1.59; O -0.68 -3.02 1.75; Hf 2.45 -2.59 0.21; O 1.60 3.00 -1.11; Si 0.06 3.46 -0.93"}, "hops": [{"top_eV": 3.58, "top_is": "the highest point of a pull or a band, as no saddle converged", "neighbours_at_the_top_Å": "O 1.96, O 2.00, O 2.00, O 2.31, O 2.69, O 2.77", "next_site_eV": 1.4, "neighbours_there_Å": "O 1.94, O 1.99, O 2.02, O 2.20, O 2.24, O 2.41, O 2.80", "guest_moves_Å": 3.7, "film's_largest_move_Å": 1.5, "lesser_sites_passed": 4}, {"top_eV": 3.15, "neighbours_at_the_top_Å": "O 1.87, O 2.10, O 2.15, O 2.19, O 2.20, O 2.72", "next_site_eV": 1.63, "neighbours_there_Å": "O 1.92, O 1.95, O 1.98, O 2.03", "guest_moves_Å": 2.1, "film's_largest_move_Å": 1.3, "lesser_sites_passed": 2}, {"top_eV": 2.98, "neighbours_at_the_top_Å": "O 1.85, O 2.04, O 2.13, O 2.31, O 2.37, O 2.74, O 2.87", "next_site_eV": 1.52, "neighbours_there_Å": "O 1.84, O 1.89, O 1.92, O 2.08, O 2.26, O 2.34", "guest_moves_Å": 2.6, "film's_largest_move_Å": 1.2, "lesser_sites_passed": 3}, {"top_eV": 2.95, "neighbours_at_the_top_Å": "O 1.96, O 1.98, O 2.14, O 2.22, O 2.27, O 2.42", "next_site_eV": 1.12, "neighbours_there_Å": "O 1.83, O 1.99, O 2.02, O 2.13, O 2.49", "guest_moves_Å": 1.4, "film's_largest_move_Å": 1.3, "lesser_sites_passed": 10}, {"top_eV": 3.91, "neighbours_at_the_top_Å": "O 1.92, O 1.98, O 2.08, O 2.17, O 2.22, O 2.89", "next_site_eV": 2.74, "neighbours_there_Å": "O 1.87, O 1.98, O 2.06, O 2.16, O 2.32", "guest_moves_Å": 4.3, "film's_largest_move_Å": 1.6, "lesser_sites_passed": 7}, {"top_eV": 3.26, "neighbours_at_the_top_Å": "O 1.96, O 1.97, O 2.12, O 2.16, O 2.30, O 2.96", "next_site_eV": 3.17, "neighbours_there_Å": "O 2.01, O 2.03, O 2.17, O 2.20, O 2.21, O 2.24", "guest_moves_Å": 1.3, "film's_largest_move_Å": 1.1, "lesser_sites_passed": 2}], "film's_bonds_changed_at_the_end": {"broken": {"Hf–O": 10}, "made": {"Hf–O": 10, "Si–O": 1}}, "lasting_change_in_the_film_eV": 1.93}}, "cell 2": {"search": "10 paths that a learned potential proposed, 244 pulls and 15 bands met 170 sites and 29 converged saddles, in 13,098 force calls, of which the last 5,354 gained little or nothing.", "barrier_eV": {"r²SCAN": 3.01, "r²SCAN+rVV10": 3.06, "PBEsol": 3.03, "HSE06": 2.95, "DD-PBE0": 2.92}, "r²SCAN": {"lowest_site": {"film's_bonds_changed": {"broken": {"Hf–O": 1}, "made": {"Hf–O": 2}}, "neighbours_Å": "O 1.88, O 1.98, O 2.03, O 2.05, O 2.62", "guest's_Bader_charge_e": 2.17, "cell's_moment_μB": 0, "highest_filled_level": {"over_the_film's_valence_edge_eV": 0.89, "share_on_the_guest": 0.46}, "lowest_empty_level": {"over_the_film's_valence_edge_eV": 2.84, "share_on_the_guest": 0.48}, "film's_strain_energy_eV": 6.68, "atoms_within_3.6_Å_of_the_guest_xyz": "O 0.11 0.54 -1.79; O -1.89 -0.20 -0.58; O 1.28 1.46 0.57; O -1.10 -0.36 1.69; O 2.47 -0.82 -0.33; Hf -1.84 1.73 -1.51; Hf -0.39 2.85 0.96; O 0.38 -3.12 -0.76; Hf -2.85 -1.35 0.79; Si -1.16 0.64 3.02; Hf 3.09 1.29 -0.26; O -0.38 1.99 2.75; O -2.45 2.38 0.43; O -0.50 3.26 -1.02; O 1.66 -1.15 2.83; O -1.90 -2.98 0.46"}, "highest_top": {"distance_from_the_lowest_site_Å": 2.0, "film's_bonds_changed_since_then": {"broken": {"Hf–O": 4}, "made": {"Hf–O": 2}}, "neighbours_Å": "O 1.86, O 1.93, O 2.06, O 2.13", "guest's_Bader_charge_e": 2.17, "cell's_moment_μB": 0.0, "guest's_Hirshfeld_moment_μB": 0.04, "highest_filled_level": {"over_the_film's_valence_edge_eV": 1.15, "share_on_the_guest": 0.51}, "lowest_empty_level": {"over_the_film's_valence_edge_eV": 2.51, "share_on_the_guest": 0.56}, "film's_strain_energy_eV": 7.74, "atoms_within_3.6_Å_of_the_guest_xyz": "O -1.13 1.24 0.80; O 1.26 0.72 -1.27; O 1.23 -1.50 0.68; O -0.53 -1.59 -1.32; Hf 2.41 0.05 1.47; O 1.05 0.13 2.83; O -1.40 -2.53 0.94; Si -1.93 -2.30 -0.61; O -2.87 -1.01 -0.46; Si 2.41 -0.27 -1.95; O -1.15 2.40 -2.04; Si -1.80 1.95 2.12; Si 0.54 -2.60 -2.17; O 1.76 -1.62 -2.53; O 3.39 -0.74 -0.67"}, "hops": [{"top_eV": 3.01, "neighbours_at_the_top_Å": "O 1.86, O 1.93, O 2.06, O 2.13", "next_site_eV": 1.87, "neighbours_there_Å": "O 1.92, O 2.04, O 2.14, O 2.18, O 2.21, O 2.39, Hf 2.68", "guest_moves_Å": 2.5, "film's_largest_move_Å": 1.4, "lesser_sites_passed": 1}, {"top_eV": 2.67, "neighbours_at_the_top_Å": "O 2.04, O 2.04, O 2.13, O 2.17, O 2.39", "next_site_eV": 0.91, "neighbours_there_Å": "O 1.94, O 2.06, O 2.18, O 2.21, O 2.38, O 2.42", "guest_moves_Å": 3.4, "film's_largest_move_Å": 1.4, "lesser_sites_passed": 4}, {"top_eV": 1.49, "neighbours_at_the_top_Å": "O 1.89, O 2.01, O 2.03, O 2.38, O 2.81", "next_site_eV": 0.88, "neighbours_there_Å": "O 1.87, O 1.94, O 2.10, O 2.17", "guest_moves_Å": 2.1, "film's_largest_move_Å": 0.7, "lesser_sites_passed": 3}, {"top_eV": 2.41, "neighbours_at_the_top_Å": "O 1.95, O 1.97, O 2.20, O 2.24, O 2.29, O 2.77, O 2.80", "next_site_eV": 1.5, "neighbours_there_Å": "O 1.91, O 2.04, O 2.06, O 2.18, O 2.38", "guest_moves_Å": 2.8, "film's_largest_move_Å": 0.9, "lesser_sites_passed": 3}, {"top_eV": 2.41, "neighbours_at_the_top_Å": "O 2.00, O 2.05, O 2.06, O 2.13, O 2.41, O 2.59", "next_site_eV": 0.67, "neighbours_there_Å": "O 1.91, O 2.03, O 2.04, O 2.06, O 2.19", "guest_moves_Å": 2.3, "film's_largest_move_Å": 1.0, "lesser_sites_passed": 1}, {"top_eV": 1.89, "top_is": "a site with next to no barrier beside it", "neighbours_at_the_top_Å": "O 1.97, O 2.00, O 2.03, O 2.05", "next_site_eV": 1.89, "neighbours_there_Å": "O 1.97, O 2.00, O 2.03, O 2.05", "guest_moves_Å": 2.5, "film's_largest_move_Å": 1.1, "lesser_sites_passed": 2}], "film's_bonds_changed_at_the_end": {"broken": {"Hf–O": 3}, "made": {"Hf–O": 1}}, "lasting_change_in_the_film_eV": 0.0}}, "cell 3": {"search": "5 paths that a learned potential proposed, 226 pulls and 12 bands met 114 sites and 28 converged saddles, in 9,751 force calls, of which the last 5,225 gained little or nothing.", "barrier_eV": {"r²SCAN": 3.02, "r²SCAN+rVV10": 3.05, "PBEsol": 3.02, "HSE06": 3.05, "DD-PBE0": 3.11}, "r²SCAN": {"lowest_site": {"film's_bonds_changed": {"made": {"Hf–O": 1}}, "neighbours_Å": "O 2.06, O 2.12, O 2.12, O 2.13, O 2.18, O 2.94", "guest's_Bader_charge_e": 2.14, "cell's_moment_μB": 2.0, "guest's_Hirshfeld_moment_μB": 1.49, "highest_filled_level": {"over_the_film's_valence_edge_eV": 1.98, "share_on_the_guest": 0.65}, "lowest_empty_level": {"over_the_film's_valence_edge_eV": 3.25, "share_on_the_guest": 0.56}, "film's_strain_energy_eV": 4.83, "atoms_within_3.6_Å_of_the_guest_xyz": "O 0.84 1.80 0.55; O 0.57 -1.33 -1.55; O -0.49 1.24 -1.65; O -1.77 -1.06 -0.53; O 0.28 -1.64 1.41; O 2.69 0.14 1.16; Si 2.49 1.74 0.87; Hf -0.16 3.17 -0.80; Si -3.28 -0.51 -0.12; O -3.16 0.88 0.68; Hf -1.05 -2.50 -1.96; O 1.96 0.63 -2.66; Hf 0.02 0.36 -3.41; Si 1.40 -2.86 1.57"}, "highest_top": {"distance_from_the_lowest_site_Å": 7.7, "film's_bonds_changed_since_then": {"broken": {"Hf–O": 1}, "made": {"Hf–O": 1}}, "neighbours_Å": "O 1.87, O 2.13, O 2.14, O 2.32", "guest's_Bader_charge_e": 2.06, "cell's_moment_μB": 2.0, "guest's_Hirshfeld_moment_μB": 1.67, "highest_filled_level": {"over_the_film's_valence_edge_eV": 0.69, "share_on_the_guest": 0.77}, "lowest_empty_level": {"over_the_film's_valence_edge_eV": 2.24, "share_on_the_guest": 0.66}, "film's_strain_energy_eV": 4.56, "atoms_within_3.6_Å_of_the_guest_xyz": "O 1.53 -1.08 0.01; O -2.01 0.32 -0.64; O 0.36 0.03 2.11; O -1.09 1.68 1.16; Si -1.10 0.72 2.52; Si -2.09 1.93 -0.15; O -0.88 -0.23 -2.82; O -1.11 2.60 -1.21; O -2.17 -0.39 2.21; Si -2.44 -0.30 -2.16; O 1.25 3.10 -0.24; Hf 2.32 -0.46 2.37; O 2.76 1.48 1.34; O 2.91 0.40 -1.89"}, "hops": [{"top_eV": 1.74, "top_is": "the highest point of a pull or a band, as no saddle converged", "neighbours_at_the_top_Å": "O 2.03, O 2.08, O 2.08, O 2.19, O 2.25", "next_site_eV": 1.05, "neighbours_there_Å": "O 2.00, O 2.10, O 2.12, O 2.17, O 2.27, O 2.95", "guest_moves_Å": 3.1, "film's_largest_move_Å": 1.0, "lesser_sites_passed": 3}, {"top_eV": 1.48, "top_is": "the highest point of a pull or a band, as no saddle converged", "neighbours_at_the_top_Å": "O 2.02, O 2.17, O 2.20, O 2.21, O 2.30, O 2.34, O 2.92", "next_site_eV": 0.51, "neighbours_there_Å": "O 2.09, O 2.10, O 2.19, O 2.20, O 2.20", "guest_moves_Å": 2.7, "film's_largest_move_Å": 1.2, "lesser_sites_passed": 3}, {"top_eV": 2.09, "neighbours_at_the_top_Å": "O 2.10, O 2.21, O 2.25, O 2.26, O 2.43, O 2.71, O 2.78", "next_site_eV": 1.68, "neighbours_there_Å": "O 2.09, O 2.11, O 2.20, O 2.20, O 2.24", "guest_moves_Å": 2.0, "film's_largest_move_Å": 0.9, "lesser_sites_passed": 4}, {"top_eV": 3.02, "neighbours_at_the_top_Å": "O 1.87, O 2.13, O 2.14, O 2.32", "next_site_eV": 1.46, "neighbours_there_Å": "O 1.96, O 2.00, O 2.19, O 2.31, O 2.44", "guest_moves_Å": 2.8, "film's_largest_move_Å": 0.8, "lesser_sites_passed": 2}, {"top_eV": 2.66, "neighbours_at_the_top_Å": "O 1.90, O 2.18, O 2.18, O 2.27, O 2.72", "next_site_eV": 1.98, "neighbours_there_Å": "O 2.03, O 2.12, O 2.14, O 2.21, O 2.36, O 2.54", "guest_moves_Å": 1.8, "film's_largest_move_Å": 0.6}, {"top_eV": 2.41, "neighbours_at_the_top_Å": "O 1.95, O 2.02, O 2.13, O 2.35, O 2.62", "next_site_eV": 1.85, "neighbours_there_Å": "O 1.93, O 2.02, O 2.12, O 2.30, O 2.39, O 2.87", "guest_moves_Å": 1.6, "film's_largest_move_Å": 0.6, "lesser_sites_passed": 1}], "film's_bonds_changed_at_the_end": {"broken": {"Hf–O": 2}}, "lasting_change_in_the_film_eV": 0.0}}}, "doubts": ["Some of these results are doubtful; see the notes after them."], "notes_on_the_results": {"doubts": ["In cell 1 the guest leaves the film damaged, so a lower way probably exists, which may be a collective one.", "In the single step over the highest top in cell 1, one of the film's atoms moves 1.8 Å, and the guest only 0.4 Å. That may be what frees the guest, or a lower chain may avoid it.", "At the highest top in cell 2, the program questions the state or energy in HSE06 and DD-PBE0 (unconfirmed_nonmagnetic_state).", "In cell 2 the single points put the barrier far from the search's own, so an electronic state probably differs."]}, "run_times": ["further relaxations at one charge, in r²SCAN at the searches' cutoff, in our DFT code, 3 runs (109 atoms): 90 to 196 s each on one H100.", "a stretch of the search for hops, in r²SCAN at the searches' cutoff, in our DFT code, 6 runs (109 atoms): 512 to 1,951 s each on one H100.", "searches for saddles and their ends with a learned potential, and not DFT, 6 runs (109 atoms): 531 to 867 s each on one shared H100.", "saddles from proposed paths, in r²SCAN at the searches' cutoff, in our DFT code, 3 runs (109 atoms): 265 to 377 s each on one H100.", "single points in r²SCAN, with the search for lower states, in our DFT code, 10 runs (108 to 109 atoms): 223 to 4,445 s each on 8 vCPUs (AMD EPYC 9755).", "single points in r²SCAN, then r²SCAN+rVV10, then PBEsol, with the search for lower states, in our DFT code, 6 runs (109 atoms): 357 to 1,446 s each on 8 vCPUs (AMD EPYC 9755).", "single points in HSE06, then DD-PBE0, with the search for lower states, in our DFT code, 6 runs (109 atoms): 56 to 136 s each on one H100.", "relaxations of the film with the guest taken out, in r²SCAN at the searches' cutoff, in our DFT code, 3 runs (108 atoms): 401 to 1,033 s each on 4 vCPUs (AMD EPYC 9755).", "bands that could complete a lower chain, in r²SCAN at the searches' cutoff, in our DFT code, 2 runs (109 atoms): 104 to 169 s each on one H100."]}